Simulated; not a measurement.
{"formula": "Cs2PuBr4F2", "space_group": "C2/m", "property": "refractive index and optical absorption", "method": {"name": "r²SCAN+rVV10 by independent particles, moved to HSE06's gap, without excitons, local fields, phonons or spin–orbit coupling", "program": "dft", "known_error": "We have no test on magnets, and in our tests on 54 other crystals with direct gaps over 1.2 eV, it missed the refractive index measured below the gap by 3% on average."}, "notes": ["In a magnet one shift for all transitions is crude, and those within an ion's own shell, which colour many such crystals, are missing. With Pu, spin–orbit coupling could lower the edge by anything from almost nothing to about 1.2 eV, and no value from this spectrum is corrected for that. If p, d or f levels of Pu form a band edge, spin–orbit coupling mixes them, which can brighten a weak or forbidden transition, though not one that parity forbids, and can shrink the spread between polarisations. r²SCAN+rVV10 misplaces the f levels of Pu, so the transitions from or to them are unreliable.", "Spin–orbit coupling, which is left out, splits a partly filled f shell, and may change the gap and this spectrum markedly.", "The onsets share the error of HSE06's gap. We have no test on such magnets, and in our tests on four magnetic dioxides of actinides HSE06 missed the measured gap by 0.3 eV on average.", "Coordinates of k are in the reciprocal axes of the conventional cell.", "The remaining notes are on the crystal's structure and ground state.", "A partly filled 5f shell has several states in r²SCAN, and a calculation can end in one that is up to 0.1 eV per atom above the lowest, with another gap and another ranking of the magnetic orders.", "r²SCAN puts the filled 5f levels of plutonium too high and the empty ones too low, so the real gap may be much wider than r²SCAN's, as it was by 1.5 to 2 eV in our tests of three dioxides.", "r²SCAN+rVV10 can choose the wrong magnetic order, or give one to a crystal that really has none."], "caution": "The crystal's structure or ground state is in some doubt; see the notes after the results.", "structure": {"cell": {"a": 12.212, "b": 8.003, "c": 6.061, "beta": 101.95}, "sites": [["Cs", "4i", 0.3309, 0, 0.6713], ["Pu", "2a", 0, 0, 0], ["Br", "8j", 0.1002, 0.2556, 0.7986], ["F", "4i", 0.1374, 0, 0.2691]], "relaxed_in": "r²SCAN+rVV10", "starting_structure": "a calculated one from the Alexandria database"}, "values": {"refractive_index_at_long_wavelengths": 1.77, "electronic_permittivity": 3.12, "refractive_index_at_589_nm": 1.82, "refractive_index_at_589_nm_by_polarisation": {"at 50° from c": 1.71, "at 38° from a": 1.83, "along b": 1.9}, "birefringence_at_long_wavelengths": 0.14, "birefringence_at_589_nm": 0.188, "abbe_number": null, "onset_of_direct_absorption_at_1_per_μm_eV": 2.57, "onset_above_band_gap_eV": 0.23, "onset_of_direct_absorption_at_10_per_μm_eV": 4.6, "direct_absorption_at_589_nm_per_μm": 0, "efficiency_of_an_ideal_solar_cell_0.5_μm_thick_by_direct_absorption_percent": 8.1}, "ground_state": {"method": "r²SCAN+rVV10", "program": "dft", "energy_above_hull_meV_per_atom": 63, "magnetic_order": "ferromagnetic", "kind_of_order_is_decided_in_this_method": false}, "notes_on_the_results": {"notes": ["Every transition is moved up by 1.12 eV, which makes the least direct gap 2.44 eV, as in HSE06. The band gap in HSE06 is 2.34 eV, and without phonons nothing is absorbed between the two.", "The transition across r²SCAN+rVV10's least direct gap, at the zone-boundary point k = (0, 0, 0.5), is forbidden or nearly so: its Kane energy 2|p|²/m is under 0.01 eV. No transition at that point up to 3.0 eV higher has a mean Kane energy of 1 eV.", "Some polarisation reaches 1 per μm at 2.52 eV, and at 3.39 eV all of them do, a spread of 0.86 eV. The first polarisation lies along b and the last at 42° from a, 90° apart. In between, the strongest absorption falls back to 1.0 per μm, at 2.96 eV.", "Up to 9 eV, the mean ε₂, smoothed by 0.1 eV, has peaks of 0.46 at 3.4 eV, 1.6 at 5.2 eV, 1.2 at 6.4 eV and 2.7 at 7.5 eV.", "The mean index rises by 0.0800 from 656 to 486 nm, for an Abbe number of 10.2, which doesn't count, since the crystal absorbs at or near those wavelengths.", "Sunlight (AM1.5G) offers 8.4 mA/cm² above the band gap of 2.34 eV, of which a film 500 nm thick on a mirror, with no reflection at its front, absorbs 4.4 by direct transitions. With only the radiative loss of a perfect absorber with that gap, a film's efficiency would be 8.1%.", "The remaining notes are on the crystal's structure and ground state.", "The ground state's moments on plutonium are the spins alone, without the orbital moments that spin–orbit coupling brings. The real moments on plutonium, and their order, may be quite different, or they may vanish.", "The magnetic order is undecided, since the lowest states are too close to rank with confidence.", "The gap depends on the order: in r²SCAN+rVV10 and on the same k-points, another state, with opposed spins and no net moment, has a gap that is 0.10 eV wider."]}, "run_times": {"this_property": ["HSE06 single point with band energies, 2 runs (9 atoms, 36 k-points, bands at 6 k-points, spin-polarised): 5.5 to 6.0 min each on 16 vCPUs (Intel Xeon).", "PBEsol+U single point, 2 runs (9 atoms, 9 k-points, spin-polarised): 13 to 18 s each on 4 vCPUs (Intel Xeon).", "PBEsol+U search for the lowest filling of the orbitals (9 atoms, 9 k-points, spin-polarised, light settings): 52 s on 4 vCPUs (Intel Xeon).", "r²SCAN+rVV10 single point with independent-particle optics, 2 runs (9 atoms, 144 k-points, spin-polarised): 68 s (1 k-point for the optics, 28 empty bands) and 18 min (63 empty bands, k·p interpolation between the k-points) on 16 vCPUs (Intel Xeon).", "Together these used 8.2 vCPU-hours."]}}